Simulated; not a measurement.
{"formula": "BaSrTe2", "space_group": "R-3m", "property": "dielectric response", "method": {"name": "r²SCAN perturbation theory for the field, and r²SCAN+rVV10 finite displacements for the vibrations, at 0 K", "program": "dft", "known_error": "In our tests against measurements, in r²SCAN, electronic permittivities of main-group and closed-shell compounds were typically 4% too high (65 crystals), and static ones under 20 were 4% off (85, mostly measured at room temperature)."}, "notes": ["The indices and the reflectance, at normal incidence, hold well below the gap and above the vibrations, and the polarisability is by Clausius and Mossotti's relation. A single permittivity is a mean over directions, and the single index and the reflectance follow from the mean electronic permittivity. The principal indices are listed lowest first, and the birefringence is their spread.", "Tensors have x along a and y in the plane of a and b, and a Born tensor is that of the atom at its site's listed position, with a row for each direction of the field.", "The listed frequencies are harmonic, at Γ and transverse, with each degenerate set given once. Stability away from Γ wasn't calculated.", "The values leave out spin–orbit coupling.", "The remaining notes are on the crystal's structure and ground state.", "The gap in r²SCAN+rVV10 is typically 20 to 30% too narrow, by our tests.", "With spin–orbit coupling a gap in r²SCAN+rVV10 is usually too narrow, so it needn't be nearer the real one than the gap without."], "values": {"static_permittivity": 10.7, "electronic_permittivity": 5.4, "ionic_permittivity": 5.29, "refractive_index": 2.32, "principal_refractive_indices": [2.323, 2.323, 2.327], "birefringence": 0.003, "reflectance_below_the_gap": 0.159, "electronic_polarisability_Å3_per_formula_unit": 22.7, "static_permittivity_tensor": [[10.7, 0, 0], [0, 10.7, 0], [0, 0, 10.7]], "electronic_permittivity_tensor": [[5.4, 0, 0], [0, 5.4, 0], [0, 0, 5.41]], "born_charges_e": [{"site": "Ba", "mean": 2.52, "tensor": [[2.49, 0, 0], [0, 2.49, 0], [0, 0, 2.58]]}, {"site": "Sr", "mean": 2.37, "tensor": [[2.4, 0, 0], [0, 2.4, 0], [0, 0, 2.32]]}, {"site": "Te", "mean": -2.45, "tensor": [[-2.44, 0, 0], [0, -2.44, 0], [0, 0, -2.45]]}], "infrared_active_frequencies_cm-1": [82, 106, 112, 136], "permittivity_that_each_adds": [0.39, 1.63, 3.13, 0.14], "other_optical_frequencies_cm-1": [85, 105], "highest_polar_longitudinal_frequency_cm-1": 157}, "structure": {"cell": {"a": 4.836, "c": 23.716}, "sites": [["Ba", "3a", 0, 0, 0], ["Sr", "3b", 0, 0, 0.5], ["Te", "6c", 0, 0, 0.2457]], "relaxed_in": "r²SCAN+rVV10", "starting_structure": "a calculated one from the Alexandria database"}, "ground_state": {"method": "r²SCAN+rVV10", "program": "dft", "energy_above_hull_meV_per_atom": 7, "magnetic_order": "none"}, "notes_on_the_results": {"notes": ["Of the 5.29 that the ions add to the mean permittivity, 3.13 comes from the vibration at 112 cm⁻¹ (kinetic energy 52% Sr and 40% Te) and 1.63 from that at 106 cm⁻¹ (49% Ba and 44% Te). The lowest vibration that adds 0.1 or more is at 82 cm⁻¹ (63% Ba and 29% Sr), and adds 0.39. The polar vibrations' mean frequency, weighted by what each adds and taken over inverse squares, is 107 cm⁻¹.", "The lowest optical vibration's kinetic energy is 63% Ba and 29% Sr, and the highest one's 75% Sr and 22% Ba.", "The structure's symmetry forbids piezoelectricity."]}, "run_times": {"this_property": ["r²SCAN+rVV10 finite-difference Γ-point phonons with their ground state (4 atoms, 108 k-points): 13 s on 16 vCPUs (AMD EPYC).", "r²SCAN DFPT permittivity and Born charges with their ground state (4 atoms, 108 k-points, further k-points of its own for the field's response): 27 s on 4 vCPUs (AMD EPYC).", "Together these used 5.3 vCPU-minutes."]}}